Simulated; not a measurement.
{"formula": "Mg2NbN3", "space_group": "C2/c", "property": "point defect", "of": {"defect": "Li on Mg's site"}, "method": {"name": "DD-RSH-CAM supercell at one k-point, with the atoms held where r²SCAN left them after a search in PBEsol, and corrected for its size", "program": "VASP 6.6.1, with our DFT code for the band gap and the permittivities, and pydefect 0.10.1 for the correction", "known_error": "Four deep acceptors' levels were 0.4 to 1.2 eV deeper than measured."}, "notes": ["Charges from +1 to −1 were calculated, in a supercell of 72 atoms whose images lie 9.5 Å apart. There, at one mean-value k-point, away from Γ, VASP relaxed nine defect structures with PBEsol, and then, with r²SCAN, the best at each charge that the defect held. A relaxation stops, often at its first step in the second functional, once it is predicted to gain under 4 meV more in the first or 8 meV in the second, and that gain is counted. One that runs out of steps may have up to 50 meV left. The size correction (after Kumagai and Oba) uses a static permittivity of 11 to 76 by axis.", "VASP then ran DD-RSH-CAM on three of the defect's structures and on the perfect cell, with the atoms held. Those are the states that were stable in r²SCAN or might become so, and the hybrid hasn't tested any other charge. The valence-band top is the perfect cell's highest level, moved by r²SCAN's step from its k-point to the true top, and the gap of 2.8 eV is DD-RSH-CAM's by our DFT code. DD-RSH-CAM's share of exact exchange falls from 100% at short range to 17% at long range, which is the inverse of the crystal's electronic permittivity, and is half way between at 0.4 Å. Where a band edge is made of d levels whose shell isn't full, DD-RSH-CAM's gap can be far too wide: by 1 to 3 eV in the monoxides from MnO to NiO (Liu et al., 2020, J. Phys.: Condens. Matter 32, 015502). In our tests it is 0.7 eV too wide in TiO₂, whose shell is empty, and in LiCoO₂, whose cobalt has no moment, it is 6.5 eV where HSE06 gives 4.2.", "Only the nearest neighbours are listed, so longer bonds may be left out.", "A shallow level's depth isn't the hybrid's own, since the model takes its mass and permittivity from the study in r²SCAN.", "The remaining notes are on the crystal's structure and ground state.", "The gap in r²SCAN is typically 20 to 30% too narrow, by our tests."], "caution": "Some of these results are doubtful; see the notes after them.", "values": {"host_band_gap_eV": 2.8, "stable_charges": [0, -1], "transition_levels": [{"charges": "0/-1", "above_valence_band_eV": 0.02, "below_conduction_band_eV": 2.78, "kind": "shallow acceptor"}]}, "structure": {"cell": {"a": 9.485, "b": 6.153, "c": 5.7, "beta": 117.83}, "sites": [["Mg", "8f", 0.1649, 0.0806, 0.0772], ["Nb", "4e", 0, 0.4106, 0.25], ["N", "4e", 0, 0.0995, 0.25], ["N", "8f", 0.1563, 0.4303, 0.0736]], "relaxed_in": "r²SCAN", "starting_structure": "a calculated one from the Materials Project"}, "ground_state": {"method": "r²SCAN", "program": "our DFT code", "energy_above_hull_meV_per_atom": 0, "magnetic_order": "none"}, "notes_on_the_results": {"notes": ["As the Fermi level rises through the gap, the defect's charge goes from 0 to −1. (0/−1) is shallow: no deeper state of its hole was found, and a hydrogen-like model with a calculated band mass of 0.65 free-electron masses binds it by roughly 0.02 eV. No positive state was found to be stable in the gap (though the crossing (+1/−1) lies only 0.22 eV inside the valence band).", "Counting from the valence-band top, the study from r²SCAN's energies, in HSE06's gap of 2.3 eV, has (0/−1) shallow, about 0.02 eV from the valence-band top by a hydrogen-like model.", "At a charge of −1, it has 5 N at 2.16 to 2.27 Å, where Mg had 5 N at 2.10 to 2.23 Å.", "In DD-RSH-CAM some of the charge is in a band at a charge of 0, so that state is left out.", "These further numbers aren't settled. A state at a charge of 0 isn't counted, since some of the charge is in a band. If it is counted, then by DD-RSH-CAM's own states, at +1, 0 and −1, (0/−1) lies 0.08 eV above the valence-band top. The energy of so spread a hole depends on the cell. At its one k-point, the perfect crystal's highest filled level lies 0.40 eV below the valence-band top, and the hole gains up to 0.31 eV by exchange with itself."]}, "run_times": {"this_property": ["Our DFT code, r²SCAN DFPT permittivity and Born charges with their ground state (12 atoms, 105 k-points, further k-points of its own for the field's response): 18 s on 4 vCPUs (Intel Xeon 6975P-C).", "Our DFT code, RPA@r²SCAN dielectric matrix at one q-point with its ground state (12 atoms, 4 k-points, 1,320 empty bands, 150 eV screening cutoff): 21 s on 16 vCPUs (Intel Xeon).", "Our DFT code, DD-RSH-CAM single point (12 atoms, 60 k-points): 35 s on 16 vCPUs (AMD EPYC).", "Our DFT code, DD-RSH-CAM's screened stand-in single point with band energies (12 atoms, 60 k-points, bands at 5 k-points): 35 s on 16 vCPUs (AMD EPYC).", "Our DFT code, r²SCAN single point (12 atoms, 60 k-points): 6 s on 4 vCPUs (Intel Xeon 6975P-C).", "Our DFT code, HSE06 single point with band energies (12 atoms, 60 k-points, bands at 5 k-points): 46 s on 16 vCPUs (AMD EPYC).", "Our DFT code, r²SCAN single point with band energies (12 atoms, 5×5×5 k-mesh, bands at 4 k-points): 9 s on 4 vCPUs (AMD EPYC).", "Our DFT code, r²SCAN DFPT Γ-point phonons, permittivity and Born charges with their ground state (12 atoms, 105 k-points, further k-points of its own for the field's response): 44 s on 16 vCPUs (Intel Xeon).", "pydefect, finite-size charge corrections, 15 runs: 1 to 4 s each on 4 vCPUs (AMD EPYC), summing to 40 s.", "Its runs, timed or not, include those on the perfect crystal, and the semilocal search for the defect's structures."]}}